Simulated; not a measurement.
{"formula": "K2Fe(SO4)2·2H2O", "space_group": "P-1", "property": "Bader charges", "method": {"name": "r²SCAN+U (U = 2.5 eV on Fe), with Bader's analysis of the density", "program": "our DFT code", "known_error": "In our tests on over 100 crystals, our DFT code's and VASP's mean charges of an element differed by 0.01 e in the median, and by about 0.3 e at most, in perchlorates, where our DFT code's match a calculation with all the electrons."}, "notes": ["Sites are numbered by element in the order of the structure's list, and are given only where an element's atoms differ by 0.05 e or more.", "A Bader charge is not an oxidation state: in a salt it's usually smaller, and in an alloy it also counts how the atoms share the space.", "Our own script averages the atoms' charges, and gives any maximum of the density on a bond between two like atoms of a non-metal or metalloid to those atoms.", "The remaining notes are on the crystal's structure and ground state.", "In our tests on oxides, the gap in r²SCAN with a U missed measured ones by 0.5 eV on average, and was about as often too wide as too narrow.", "r²SCAN+U can choose the wrong magnetic order, or give one to a crystal that really has none."], "values": {"mean_charges_e": {"K": 0.89, "Fe": 1.57, "H": 0.64, "S": 4.07, "O": -1.4}, "charges_of_unlike_sites_e": {"O1": -1.44, "O2": -1.44, "O3": -1.44, "O4": -1.44, "O5": -1.26, "O6": -1.26, "O7": -1.44, "O8": -1.44, "O9": -1.43, "O10": -1.44}, "mean_basin_volumes_Å3": {"K": 19.1, "Fe": 9.8, "H": 1.7, "S": 3.6, "O": 16.0}}, "structure": {"cell": {"a": 6.493, "b": 7.298, "c": 10.683, "alpha": 72.74, "beta": 73.56, "gamma": 69.41}, "sites": [["K", "2i", 0.2091, 0.2484, 0.1004], ["K", "2i", 0.2643, 0.7386, 0.4237], ["Fe", "2i", 0.2489, 0.0246, 0.7512], ["H", "2i", 0.1561, 0.4245, 0.712], ["H", "2i", 0.2748, 0.6498, 0.857], ["H", "2i", 0.352, 0.3288, 0.7945], ["H", "2i", 0.3656, 0.6774, 0.7023], ["S", "2i", 0.2523, 0.7763, 0.075], ["S", "2i", 0.2706, 0.2265, 0.4165], ["O", "2i", 0.0727, 0.3669, 0.3645], ["O", "2i", 0.0997, 0.8799, 0.184], ["O", "2i", 0.143, 0.6561, 0.0424], ["O", "2i", 0.1967, 0.0991, 0.5475], ["O", "2i", 0.2352, 0.7256, 0.7711], ["O", "2i", 0.2864, 0.31, 0.7292], ["O", "2i", 0.3066, 0.9336, 0.9555], ["O", "2i", 0.4017, 0.0904, 0.3211], ["O", "2i", 0.4158, 0.3338, 0.4295], ["O", "2i", 0.4618, 0.6495, 0.1215]], "relaxed_in": "r²SCAN+U (U = 2.5 eV on Fe)", "starting_structure": "a calculated one from the Materials Project"}, "ground_state": {"method": "r²SCAN+U", "program": "our DFT code", "energy_above_hull_meV_per_atom": 0, "magnetic_order": "antiferromagnetic"}, "run_times": {"this_property": ["Our DFT code, r²SCAN+U single point with Bader charges (38 atoms, 90 k-points, spin-polarised): 3.0 min on 16 vCPUs (AMD EPYC)."]}}